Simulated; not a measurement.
{"formula": "InGaMo2O8", "space_group": "P-3m1", "property": "band gap under pressure", "method": {"name": "r²SCAN+U (U = 2.7 eV on Mo), from cells of slightly less and more volume with the shape and atoms relaxed, at 0 K", "program": "dft", "known_error": "In our tests of r²SCAN on nine mostly stiff crystals without moments, the gap's dE/d ln V was on average 1.0 eV from the measured one and its dE/dP 7 meV per GPa, though a soft crystal's error per GPa can be many times that."}, "notes": ["The remaining notes are on the crystal's structure and ground state.", "In our tests on oxides, the gap in r²SCAN with a U missed measured ones by 0.5 eV on average, and was about as often too wide as too narrow."], "values": {"gap_slope_with_pressure_meV_per_GPa": -270, "gap_slope_with_log_volume_eV": 9.53, "least_direct_gap_slope_with_log_volume_eV": 8.89, "hydrostatic_bulk_modulus_GPa": 35.4}, "structure": {"cell": {"a": 5.658, "c": 7.205}, "sites": [["In", "1a", 0, 0, 0], ["Ga", "1b", 0, 0, 0.5], ["Mo", "2d", "1/3", "2/3", 0.2634], ["O", "2d", "1/3", "2/3", 0.0245], ["O", "6i", 0.1603, 0.8397, 0.3389]], "relaxed_in": "r²SCAN+U (U = 2.7 eV on Mo)", "starting_structure": "a calculated one from the Open Quantum Materials Database"}, "ground_state": {"method": "r²SCAN+U", "program": "dft", "energy_above_hull_meV_per_atom": 178, "band_gap_eV": 3.42, "magnetic_order": "none"}, "notes_on_the_results": {"notes": ["With 2% less and more volume (steps of 0.02 in ln V), and the shape and atoms relaxed, the pressure changes by +0.77 and −0.64 GPa, which is a bulk modulus of 35.4 GPa. Each 1% of volume changes a by 0.09% and c by 0.81%.", "The r²SCAN+U gap changes by −193 meV when squeezed and by +188 meV when stretched, so dE/d ln V is 9.53 eV and dE/dP is −269.7 meV per GPa.", "The least direct gap changes by −179 meV when squeezed and by +177 meV when stretched, so its dE/d ln V is 8.89 eV and its dE/dP is −251.4 meV per GPa."]}, "run_times": {"this_property": ["r²SCAN+U relaxation in a fixed cell, 5 runs (12 atoms, 240 k-points): from 7 s (1 step) to 12 s (5 steps) on 16 vCPUs (AMD EPYC), summing to 49 s.", "r²SCAN+U single point with band energies, 3 runs (12 atoms, 240 k-points, bands at 37 k-points): 13 to 17 s each on 4 vCPUs (AMD EPYC), summing to 47 s.", "Together these used 16 vCPU-minutes."]}}